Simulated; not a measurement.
{"formula": "CsSbF4", "space_group": "Pbam", "property": "point defect", "of": {"defect": "Ni on Sb's site", "site": ["Sb", "4h", 0.2129, 0.499, 0.5]}, "method": {"name": "r²SCAN supercell at one k-point, searched from several starting structures in PBEsol, corrected for its size, and set against HSE06's band edges", "program": "VASP 6.6.1, with our DFT code for the band edges and the permittivity, and pydefect 0.10.1 for the correction", "known_error": "Twenty-nine levels of Ti to Cu, nearly all in tetrahedral semiconductors, were 0.2 eV from measured ones on average, but both in gaps of over 3.5 eV were 0.8 too high; formation energies were 0.5 eV off for Schottky and Frenkel pairs, nearly all in halides, and a like calculation of neutral oxygen vacancies was 0.8 eV off."}, "notes": ["The band edges are HSE06's, by our DFT code, 5.8 eV apart. Aligned by the mean electrostatic potential, HSE06's valence-band top lies 0.54 eV below r²SCAN's, and its conduction-band bottom 0.23 eV above r²SCAN's, whose gap is 5.07 eV with the supercell's settings. These values leave out spin–orbit coupling, which narrows the ground state's gap by 0.06 eV. Unless it is said below, a deep level stays put while those edges move, so its depth changes by that edge's shift.", "Only the nearest neighbours are listed, so longer bonds may be left out.", "The remaining notes are on the crystal's structure and ground state.", "The gap of a halide in r²SCAN is typically 25 to 35% too narrow, by our tests."], "caution": "Some of these results are doubtful; see the notes after them.", "values": {"stable_charges": null, "transition_levels": null, "formation_energy_with_fermi_level_at_valence_band_top_eV": null, "formation_energy_with_fermi_level_in_mid_gap_eV": null}, "structure": {"cell": {"a": 9.619, "b": 15.702, "c": 6.342}, "sites": [["Cs", "4g", 0.0914, 0.1155, 0], ["Cs", "4h", 0.1384, 0.7624, 0.5], ["Sb", "4g", 0.0292, 0.3712, 0], ["Sb", "4h", 0.2129, 0.499, 0.5], ["F", "4g", 0.112, 0.7182, 0], ["F", "4h", 0.1627, 0.0966, 0.5], ["F", "8i", 0.1106, 0.2949, 0.2236], ["F", "8i", 0.1237, 0.5857, 0.2442], ["F", "8i", 0.1596, 0.9524, 0.2796]], "relaxed_in": "r²SCAN", "starting_structure": "a measured one from the Crystallography Open Database"}, "ground_state": {"method": "r²SCAN", "program": "our DFT code", "energy_above_hull_meV_per_atom": 0, "magnetic_order": "none"}, "notes_on_the_results": {"notes": ["Charges from +1 to −3 were calculated, in a supercell of 96 atoms whose images lie 11.5 Å apart. There, at one mean-value k-point, away from Γ, VASP relaxed 23 defect structures with PBEsol, and then, with r²SCAN, the best at each charge that the defect held. A relaxation stops, often at its first step in the second functional, once it is predicted to gain under 4 meV more in the first or 8 meV in the second, and that gain is counted. One that runs out of steps may have up to 50 meV left. The size correction (after Kumagai and Oba) uses a static permittivity of 7.0 to 15.1 by axis. Of two sites it is on the one that is lowest at a charge of −1, by 0.27 eV in PBEsol. Its other charges were started only there, and on another site its levels may differ.", "The defect's levels aren't settled, since at a charge of +1, 0, −2 and −3 a run didn't finish or didn't settle.", "The study goes on without counting those runs of the defect, so none of the numbers below is settled. That leaves no calculated state at a charge of +1 and −3, though one there may be stable. It may lie far lower, so any formation energy below may be far too high, and any charge beyond those that were calculated is a guess. As the Fermi level rises through the gap, the defect's charge goes from 0 to −1, then −2. (0/−1) lies 1.64 eV above the valence-band top and 4.20 eV below the conduction-band bottom. (−1/−2) lies 5.21 eV above the valence-band top and 0.63 eV below the conduction-band bottom.", "At a charge of −1, with two unpaired electrons and 89% of the atoms' spin on one Ni, it has 5 F at 1.93 to 2.08 Å, where Sb had 5 F at 1.94 to 2.28 Å, and lies 0.4 Å off the site. At a charge of −2, with one unpaired electron and 88% of the atoms' spin on one Ni, it has 4 F at 2.00 to 2.09 Å, where Sb had 5 F at 1.94 to 2.28 Å (of which 1 F is now 3.07 Å away), and lies 0.8 Å off the site, and 2 F atoms have moved 1.4 Å off their sites. At a charge of 0, with one unpaired electron and 80% of the atoms' spin on one Ni, it has 5 F at 1.79 to 1.90 Å, where Sb had 5 F at 1.94 to 2.28 Å, and lies 0.5 Å off the site.", "Formation energy, not settled: 1.09 eV with the Fermi level in mid-gap (2.37 eV at the valence-band top and −2.46 eV at the conduction-band bottom), under the conditions of growth that favour the defect most, with chemical potentials, counted from the elements at 0 K, of −0.83 eV for Ni and −1.34 eV for Sb, in equilibrium with solid Cs₂SbF₅ from the Materials Project, solid NiF₂ from the Materials Project and solid CsSbF₆ from the Materials Project. Where the energy is below zero, the defect would form until it had moved the Fermi level.", "At a charge of 0 the defect can capture an electron from the conduction-band bottom, which frees 4.20 eV. Its luminescence isn't settled, since its levels aren't, so these numbers are only for information. The atoms then move, by 4.8 amu^½ Å in mass-weighted distance, and give 1.69 eV to phonons, so the emission peaks at 2.51 eV. Of that relaxation, 0.48 eV is the correction for the cell's size, mostly for the ions' polarisation beyond it. The motion and its forces are only those within the cell. By the forces that set off that motion, the phonons' mean energy is 58 meV, and so the Huang–Rhys factor is 29. That makes the band 0.74 eV wide at half its height in the cold, and 0.82 eV at 300 K. The two states' parabolas cross 0.94 eV up, which is the classical barrier to capture without light. Any error in HSE06's gap passes into these energies.", "At a charge of +1, 0, −1, −2 and −3 at least one starting structure didn't settle, or rearranged the whole cell, and is left out. Where Ni has a partly filled d or f shell, its levels are less sure, since r²SCAN misplaces such a shell."]}, "run_times": {"this_property": ["Our DFT code, r²SCAN single point (48 atoms, 12 k-points): 34 s on 4 vCPUs (Intel Xeon).", "Our DFT code, HSE06 single point with band energies (48 atoms, 6 k-points, bands at 3 k-points): 5.5 min on 32 vCPUs (Intel Xeon).", "Our DFT code, r²SCAN single point with band energies (48 atoms, 30 k-points, bands at 4 k-points): 24 s on 16 vCPUs (Intel Xeon).", "Our DFT code, r²SCAN DFPT Γ-point phonons, permittivity and Born charges with their ground state (48 atoms, 12 k-points, further k-points of its own for the field's response): 5.9 min on 16 vCPUs (Intel Xeon).", "pydefect, finite-size charge corrections, 12 runs: 2 to 4 s each on 4 vCPUs, summing to 27 s.", "Its runs, timed or not, include those on the perfect crystal, and any on an element, but not those behind its hull of competing phases."]}}